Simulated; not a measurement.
{"formula": "AlAs", "crystal": "AlAs", "space_group": "F-43m", "property": "how much a point defect lowers the lattice thermal conductivity", "of": {"defect": "Fe on Al's site", "site": "4a (0, 0, 0)", "charge": -1, "unpaired_electrons": 4, "guest's_distance_from_that_site_in_r²SCAN_Å": 0.0, "masses_amu": {"Fe": 55.8, "Al": 27.0}, "1e20_per_cm3_as_percent_of_the_atoms": 0.23}, "series": ["Defects on Al's site in AlAs, at a charge of −1, as scatterers of heat", "Fe on Al's site in AlAs, at each charge, as a scatterer of heat", "Fe on Al's site in different crystals, at a charge of −1, as a scatterer of heat"], "method": {"programs": "VASP 6.6.1 for the forces, phono3py 4.13 for three-phonon scattering and the Boltzmann equation, FourPhonon 1.3 for four-phonon scattering, and our own scripts for the sum over the three lowest branches, isotope scattering (by Tamura's formula), relaxations, force constants and T-matrix", "steps": ["The defect's spin and starting structure were taken from a separate search of ours in VASP, among several structures. By that search's energies in r²SCAN, set against HSE06's band edges, this is its stable charge for Fermi levels from 1.24 to 2.09 eV above the valence-band top, in a gap of 2.09 eV.", "It was relaxed in r²SCAN in supercells of 64 and 216 sites, and from r²SCAN's structure in HSE06 and in PBEsol in 64, each at that method's own lattice constants, in a uniform background charge, with its spin held. Since one k-point can distort a defect in the small supercell, r²SCAN relaxed it there with 4 symmetric ones, and the force that one alone then leaves was taken out of the other two methods' relaxations. Its distances and stretching constants are given for the large supercell in r²SCAN, and for the small one in the other two. ", "In each of those, force constants were calculated for the guest and its first neighbours, and for any far-moved or spin-bearing atoms and their neighbours, by moves of ±0.02 Å, with symmetry used for equivalent atoms. In r²SCAN's small supercell that was done for the nearest 17 atoms, out to about the second neighbours, and every method takes the outer ones' part from there. HSE06 and PBEsol take the change from the small supercell to the large one from r²SCAN. Further out, to about 11 Å, the change in the force constants comes from the defect's strain and the pure crystal's third-order constants.", "Each phonon's rate of scattering is the T-matrix's, which holds to all orders for one defect in an endless crystal (after Mingo and others, 2010). It's averaged over the defect's orientations, multiplied by the concentration, and added to the phonon's other rates. A rate that is given for a frequency is a weighted mean over the phonons within about 12% of it, each scaled to it as the fourth power (or within about 20% and as the square, for the pure crystal's). So near a sharp resonance it can be far from the rate at that very frequency. Mass and bonds interfere, so their separate parts don't add up to the whole. A resonance here is a frequency at which one scattering channel's phase shift rises through an odd multiple of π/2, where that channel scatters as strongly as it can. It may be sharp or very broad, and is counted only if the shift goes on by at least 0.1π before it falls back. The shifts are found with the crystal's spectrum smoothed over about 0.2% of its highest frequency, so a resonance that needs a sharper feature of that spectrum, such as a flat band's edge, isn't counted. In 200 tests on coarser grids of frequencies and wavevectors, 96% gave the same result within 3%. In the others the lowest resonance moved by up to 60%, or was found on only one grid.", "The pure crystal was relaxed in each method, at 0 K and with no thermal expansion. HSE06's was relaxed in r²SCAN with the hybrid's change in the forces and stress added, as found in a supercell of 64 atoms.", "Its harmonic force constants come from moving each atom by ±0.02 Å, in r²SCAN in a supercell of 216 atoms. HSE06's and PBEsol's are those, plus the method's own difference from r²SCAN in 64 atoms. Each supercell has one k-point, away from Γ, and a cutoff of 420 eV. The dipoles' long-range part has VASP's Born charges in PBEsol, and the electronic permittivity in r²SCAN from our DFT code. It's multiplied by 0.99 in HSE06 and 0.89 in PBEsol, as fitted to their distant force constants.", "Its third- and fourth-order constants were fitted to the forces in small, randomly shaken supercells, in r²SCAN and in PBEsol. HSE06 has no fit of its own. It takes r²SCAN's, with the third order multiplied by 1.01, the ratio of the two methods' cubic forces in one shaken supercell.", "The conductivity is the lattice's alone, with three-phonon, four-phonon and natural isotope scattering, and is a mean over directions unless one is named. Relaxation times were summed over a mesh of 29,791 wavevectors, except in the three lowest branches, which our own script summed over 6,000 distinct ones that crowd towards Γ. There the three- and four-phonon rates are interpolated, with the three-phonon ones near Γ calculated on meshes two and four times as fine. For longer waves than were calculated, both are taken to fall as the square of the frequency. What the full solution of the Boltzmann equation adds to the relaxation times' result was taken from a mesh of 9,261 wavevectors, and the tunnelling between branches was added."], "known_error": "This method missed our pass mark against measurements at 300 K. For 11 impurities that give few free carriers, r²SCAN's added thermal resistivity is typically off by a factor of 1.6, either way, where the mark was 1.5. The worst three are off by 2.5 to 3, and the conductivity itself typically by 22%. Of 21 pairs of their samples that differ clearly, 15 are in the right order. A twelfth impurity gave no result. It's much worse for dopants that give free carriers. For five in Si, 3C-SiC and GaN, the measured added resistivity is typically four times r²SCAN's, and can be far more, probably because the carriers' own scattering is left out. So these values aren't those of a crystal with that many free carriers. The change in the force constants is cut off beyond the nearest atoms, in every method alike. Against r²SCAN's own forces for a frozen sound wave, on ten dopants, that put the bonds' part of the scattering off by about 10% in the middle of the acoustic band, and by a typical factor of 1.5 (2.7 at worst) at the lowest frequencies tested, either way. Against published calculations of 12 defects, r²SCAN's added resistivity is within 40% for nine. For three shallow dopants it's about two to four times smaller than theirs, which we haven't explained."}, "results": {"r²SCAN": {"mean_conductivity_at_300_K_without_free_carriers_W_per_m_K": {"pure": 99.9, "1e17 per cm³": 99.7, "1e18 per cm³": 97.8, "1e19 per cm³": 84.0, "1e20 per cm³": 47.4, "1e21 per cm³": 19.2}, "defects_per_cm3_that_lower_it_by": {"a tenth": 5.5e+18, "half": 8.5e+19}, "with_1e20_defects_per_cm3": {"fall_at_300_K_percent": 53, "added_thermal_resistivity_at_300_K_m_K_per_kW": 11, "conductivity_at_300_K_with_part_of_the_scattering_W_per_m_K": {"the change of mass alone": 75.4, "the change of the bonds alone": 57.2}, "other_conductivities_W_per_m_K": {"at 200 K": {"pure": 173, "with_defects": 67.3}, "at 400 K": {"pure": 68.4, "with_defects": 37.1}, "at 600 K": {"pure": 39.9, "with_defects": 25.9}, "with boundaries that limit free paths to 20 nm, at 300 K": {"pure": 9.52, "with_defects": 7.46}, "with boundaries that limit free paths to 100 nm, at 300 K": {"pure": 27.6, "with_defects": 16.5}, "with boundaries that limit free paths to 1000 nm, at 300 K": {"pure": 68.7, "with_defects": 31.7}}, "below_which_half_of_the_heat_is_carried_by_relaxation_times_at_300_K": {"frequency_THz": {"pure": 2.5}, "free_path_nm": {"pure": 350}}, "mean_scattering_rates_of_phonons_at_300_K_per_ns": {"0.5 THz": {"by_the_defects": 0.013, "by_their_mass_alone": 0.0024, "by_their_bonds_alone": 0.01, "in_the_pure_crystal": 1.0}, "1 THz": {"by_the_defects": 0.24, "by_their_mass_alone": 0.044, "by_their_bonds_alone": 0.18, "in_the_pure_crystal": 3.3}, "1.5 THz": {"by_the_defects": 1.9, "by_their_mass_alone": 0.31, "by_their_bonds_alone": 1.2, "in_the_pure_crystal": 4.8}, "2 THz": {"by_the_defects": 24, "by_their_mass_alone": 1.7, "by_their_bonds_alone": 6.4, "in_the_pure_crystal": 7.1}, "3 THz": {"by_the_defects": 61, "by_their_mass_alone": 13, "by_their_bonds_alone": 51, "in_the_pure_crystal": 18}, "4 THz": {"by_the_defects": 44, "by_their_mass_alone": 7.6, "by_their_bonds_alone": 35, "in_the_pure_crystal": 54}}}, "lowest_resonance": "none up to 4.5 THz, below which over 90% of the pure crystal's heat is carried", "the_guest's_neighbours": [{"to": "4 As", "distance_Å": 2.45, "stretching_constant_eV_per_Å2": 5.2}], "Al's_neighbours_in_the_pure_crystal": [{"to": "4 As", "distance_Å": 2.46, "stretching_constant_eV_per_Å2": 5.8}], "principal_stiffnesses_against_moving_that_atom_alone_eV_per_Å2": {"Fe": [8.0, 8.0, 8.2], "Al in the pure crystal": [10.1, 10.1, 10.1]}}, "HSE06": {"mean_conductivity_at_300_K_without_free_carriers_W_per_m_K": {"pure": 99.6, "1e17 per cm³": 99.3, "1e18 per cm³": 97.3, "1e19 per cm³": 83.4, "1e20 per cm³": 46.7, "1e21 per cm³": 18.3}, "defects_per_cm3_that_lower_it_by": {"a tenth": 5.3e+18, "half": 8.3e+19}, "with_1e20_defects_per_cm3": {"fall_at_300_K_percent": 53, "added_thermal_resistivity_at_300_K_m_K_per_kW": 11, "conductivity_at_300_K_with_part_of_the_scattering_W_per_m_K": {"the change of mass alone": 75.8, "the change of the bonds alone": 55.9}, "other_conductivities_W_per_m_K": {"at 200 K": {"pure": 173, "with_defects": 66.1}, "at 400 K": {"pure": 68.3, "with_defects": 36.8}, "at 600 K": {"pure": 40.2, "with_defects": 25.8}, "with boundaries that limit free paths to 20 nm, at 300 K": {"pure": 9.58, "with_defects": 7.45}, "with boundaries that limit free paths to 100 nm, at 300 K": {"pure": 27.6, "with_defects": 16.4}, "with boundaries that limit free paths to 1000 nm, at 300 K": {"pure": 68.2, "with_defects": 31.4}}, "below_which_half_of_the_heat_is_carried_by_relaxation_times_at_300_K": {"frequency_THz": {"pure": 2.5}, "free_path_nm": {"pure": 360}}, "mean_scattering_rates_of_phonons_at_300_K_per_ns": {"0.5 THz": {"by_the_defects": 0.015, "by_their_mass_alone": 0.0024, "by_their_bonds_alone": 0.012, "in_the_pure_crystal": 1.1}, "1 THz": {"by_the_defects": 0.29, "by_their_mass_alone": 0.045, "by_their_bonds_alone": 0.22, "in_the_pure_crystal": 3.3}, "1.5 THz": {"by_the_defects": 2.4, "by_their_mass_alone": 0.31, "by_their_bonds_alone": 1.4, "in_the_pure_crystal": 4.5}, "2 THz": {"by_the_defects": 38, "by_their_mass_alone": 1.8, "by_their_bonds_alone": 8.9, "in_the_pure_crystal": 7.2}, "3 THz": {"by_the_defects": 59, "by_their_mass_alone": 13, "by_their_bonds_alone": 52, "in_the_pure_crystal": 19}, "4 THz": {"by_the_defects": 42, "by_their_mass_alone": 7.7, "by_their_bonds_alone": 33, "in_the_pure_crystal": 46}}}, "lowest_resonance": "none up to 4.5 THz, below which over 90% of the pure crystal's heat is carried", "the_guest's_neighbours": [{"to": "4 As", "distance_Å": 2.48, "stretching_constant_eV_per_Å2": 5.2}], "Al's_neighbours_in_the_pure_crystal": [{"to": "4 As", "distance_Å": 2.46, "stretching_constant_eV_per_Å2": 5.9}], "principal_stiffnesses_against_moving_that_atom_alone_eV_per_Å2": {"Fe": [7.9, 7.9, 8.2], "Al in the pure crystal": [10.2, 10.2, 10.2]}}, "PBEsol": {"no_result": "Relaxed in PBEsol, in the small supercell, its highest filled level lies only 0.05 eV below the lowest empty one of that spin. Its vibrations would then mix those levels, which force constants don't describe."}}, "agreement": "At 300 K, 1e20 of these defects per cm³ lower the mean conductivity by 53% in r²SCAN and 53% in HSE06. So the methods agree closely on the added resistivity, whose largest value is 1.02 times the smallest. Beside that of the Al that it replaces, the guest's mean stiffness is 20% lower in r²SCAN and 21% lower in HSE06. In r²SCAN and HSE06 the change of the bonds alone scatters more than that of mass. None of them has a resonance in the range that was searched.", "structure": {"host": {"cell_in_Å": {"r²SCAN": {"a": 5.677}, "HSE06": {"a": 5.676}, "PBEsol": {"a": 5.682}}, "sites_in_r²SCAN": [["Al", "4a", 0.0, 0.0, 0.0], ["As", "4c", 0.25, 0.25, 0.25]], "starting_structure": "a measured one from the Crystallography Open Database"}, "the_guest's_place_in_r²SCAN_as_fractions_of_the_cell": [0.0, 0.0, 0.0], "nearby_atoms_in_r²SCAN_in_Å_from_the_guest_with_x_along_a_and_y_in_the_plane_of_a_and_b": [["Fe", 0.0, 0.0, 0.0], ["As", 1.42, 1.41, 1.41], ["As", -1.43, -1.41, 1.41], ["As", -1.43, 1.41, -1.4], ["As", 1.42, -1.41, -1.41], ["Al", -0.03, 2.81, -2.81], ["Al", -0.03, -2.82, 2.82], ["Al", 0.02, -2.82, -2.82], ["Al", 0.02, 2.82, 2.82], ["Al", 2.83, 2.83, 0.03], ["Al", -2.83, -2.83, 0.03], ["Al", -2.83, 0.02, -2.83], ["Al", 2.83, 0.02, 2.83], ["Al", 2.83, -2.83, -0.02], ["Al", 2.83, -0.03, -2.83], ["Al", -2.83, 2.83, -0.02], ["Al", -2.83, -0.03, 2.83]]}, "notes": {"on all the methods": ["These values are for this defect alone, spread at random, with no clusters or precipitates. The higher concentrations may be far more than the crystal can dissolve.", "A charged defect comes with free carriers or with other defects that balance its charge, and their own scattering is left out, as is any heat that carriers conduct. For a shallow dopant, the free carriers can scatter more than the dopant does.", "The charge's pull on the ions is included only within the supercell. In 16 tests in r²SCAN, carrying it on to 11 Å by Coulomb's law typically raised the added resistivity by about 10% (from −4 to +21%), so it's probably a little low here, unless other charges screen that pull. The rates at the lowest frequencies typically rose by half, and at most nearly threefold, while some others fell. In 56 more tests it moved the lowest resonance by over 10% in about a tenth, and at most by a factor of two.", "Scattering by the defect's spin, or by its hopping between equivalent distortions, is left out.", "Spin–orbit coupling is left out.", "In r²SCAN, the added resistivity at 1e20 per cm³ changes by 0.82% without the finest mesh of wavevectors, by relaxation times, and by 4.7% if the second neighbours' own force constants come from the strain alone.", "The pure crystal's own force constants and scattering rates were calculated once beforehand, in 100 core-hours, which the runs below leave out.", "VASP prints its BRMIX warning once in a charged cell's first, rough run, since that starts from neutral atoms' density. That one is harmless."]}, "run_times": ["r²SCAN relaxation in VASP, 2 runs (64 to 216 atoms): 518 to 1,774 s each on 32 vCPUs (AMD EPYC).", "r²SCAN relaxation in VASP (64 atoms): 246 s on 16 vCPUs (AMD EPYC).", "r²SCAN force constants in VASP (64 atoms): 2,046 s on 16 vCPUs (AMD EPYC).", "the change in the force constants, and the supercell's stability, 3 runs: 2 s each on 4 vCPUs (AMD EPYC).", "r²SCAN force constants in VASP, 2 runs (216 atoms): 4,311 to 4,347 s each on 32 vCPUs (AMD EPYC).", "the change in the force constants, matched between the supercells, 2 runs: 1 to 2 s each on 4 vCPUs (Intel Xeon).", "the T-matrix, and the Boltzmann equation in phono3py, 2 runs: 283 to 284 s each on 16 vCPUs (Intel Xeon).", "the scattering's phase shifts, for any resonances, 2 runs: 73 to 75 s each on 16 vCPUs (AMD EPYC, Intel Xeon).", "HSE06 relaxation in VASP (64 atoms): 4,415 s on 16 vCPUs (AMD EPYC).", "HSE06 single point, with the orbitals' phases, in VASP (64 atoms): 2,387 s on 16 vCPUs (Intel Xeon).", "HSE06 force constants in VASP, 2 runs (64 atoms): 5,714 to 8,324 s each on 16 vCPUs (AMD EPYC, Intel Xeon).", "PBEsol relaxation in VASP, 2 runs (64 atoms): 530 to 757 s each on 16 vCPUs (Intel Xeon)."]}